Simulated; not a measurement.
{"formula": "CaWO4", "space_group": "I4_1/a", "property": "point defect", "of": {"defect": "Nb on W's site"}, "method": {"name": "HSE06 supercell at one k-point, with the atoms held where r²SCAN left them after a search in PBEsol, and corrected for its size", "program": "VASP 6.6.1, with our DFT code for the band gap and the permittivities, and pydefect 0.10.1 for the correction", "known_error": "Only two deep acceptors' levels were checked, which were 0.06 and 0.13 eV deeper than measured; it binds localised holes less deeply than our study in r²SCAN, by up to 2 eV in the widest gaps."}, "notes": ["Charges from +3 to −1 were calculated, in a supercell of 60 atoms whose images lie 10.0 Å apart. There, at one mean-value k-point, away from Γ, VASP relaxed 15 defect structures with PBEsol, and then, with r²SCAN, the best at each charge that the defect held. A relaxation stops, often at its first step in the second functional, once it is predicted to gain under 4 meV more in the first or 8 meV in the second, and that gain is counted. One that runs out of steps may have up to 50 meV left. The size correction (after Kumagai and Oba) uses a static permittivity of 9.3 to 10.9 by axis.", "Where Nb has a partly filled d or f shell, its levels are less sure, since its structures and spins are r²SCAN's, and a hybrid too can misplace such a shell.", "This Nb has no valence electron left to give once the defect's charge is −1, so at +1 the further holes are on the host's atoms, some of which may have formed a new bond. Only the nearest neighbours are listed, so longer bonds may be left out.", "In such a compound of W, HSE06's gap may be too wide as well as too narrow, and the levels' depths err with it.", "The remaining notes are on the crystal's structure and ground state.", "In a wide-gap oxide of Ti, V, Nb, Ta, Mo or W, the gap in r²SCAN is typically 0 to 15% below the measured edge of absorption, by our tests."], "caution": "Some of these results are doubtful; see the notes after them.", "values": {"host_band_gap_eV": 5.69, "stable_charges": [1, -1], "further_charges_may_be_stable": true, "transition_levels": [{"charges": "+1/-1", "above_valence_band_eV": 1.35, "below_conduction_band_eV": 4.34}]}, "structure": {"origin_choice": 2, "cell": {"a": 5.243, "c": 11.342}, "sites": [["Ca", "4a", 0, 0.25, 0.125], ["W", "4b", 0, 0.25, 0.625], ["O", "16f", 0.1533, 0.0086, 0.711]], "relaxed_in": "r²SCAN", "starting_structure": "a measured one from the Crystallography Open Database"}, "ground_state": {"method": "r²SCAN", "program": "our DFT code", "energy_above_hull_meV_per_atom": 0, "magnetic_order": "none"}, "notes_on_the_results": {"notes": ["VASP then ran HSE06 on five of the defect's structures and on the perfect cell, with the atoms held. Those are the states that were stable in r²SCAN or might become so, and the hybrid hasn't tested any other charge. The valence-band top is the perfect cell's highest level, moved by r²SCAN's step from its k-point to the true top, and the gap of 5.7 eV is HSE06's by our DFT code. These values leave out spin–orbit coupling, which narrows the ground state's gap by 0.04 eV.", "A charge of +2 isn't counted, since in r²SCAN the last carrier at +2 lies on the host, and is repelled by the defect.", "As the Fermi level rises through the gap, the defect's charge seems to go from +2 to +1, then −1. (+2/+1) isn't settled, and came out 0.36 eV above the valence-band top and 5.33 eV below the conduction-band bottom. (+1/−1) lies 1.35 eV above the valence-band top and 4.34 eV below the conduction-band bottom. It takes more than one electron at once (negative U), and there the charge 0 lies 0.20 eV higher.", "Counting from the valence-band top, the study from r²SCAN's energies, in the same gap, has (+2/+1) at 0.51 eV; (+1/0) unsettled at 0.89 eV; (0/−1) at 1.48 eV. That study's energy at a charge of 0 isn't plain r²SCAN's, whose self-interaction tends to spread a carrier. The trapped hole's energy is taken from its orbital, as calculated in the same structure without that carrier. Not all of that study's levels are settled.", "At a charge of −1, it has 4 O at 1.88 Å, where W had 4 O at 1.79 Å. At a charge of +1, it has 5 O at 1.83 to 2.20 Å, where W had 4 O at 1.79 Å, and lies 0.5 Å off the site, and one O atom has moved 1.0 Å off its site. At a charge of +2, with one unpaired electron and 75% of the atoms' spin on two O, it has 5 O at 1.81 to 2.16 Å, where W had 4 O at 1.79 Å, and lies 0.6 Å off the site, and one O atom has moved 1.3 Å off its site.", "At a charge of +2, HSE06 leaves a force of 1.8 eV/Å, net of any in the perfect cell, on an atom, so that state might gain up to some tenths of an eV by relaxing. With self-interaction taken out, the study in r²SCAN traps a hole 1.48 eV from the valence-band top, at a charge of 0. Methods can differ by half an eV or more on such a carrier, even on one structure.", "The remaining notes are on the crystal's structure and ground state.", "An estimate puts this formula's other structure higher. It rests on a stored DFT result in our DFT code's r²SCAN+rVV10, shifted by a fit to the scale of our DFT code's r²SCAN. Only the shift depends on a structure that a learned potential relaxed."]}, "run_times": {"this_property": ["Our DFT code, r²SCAN single point (12 atoms, 75 k-points): 6 s on 4 vCPUs (AMD EPYC).", "Our DFT code, HSE06 single point with band energies (12 atoms, 32 k-points, bands at 1 k-point): 16 s on 16 vCPUs (AMD EPYC).", "Our DFT code, r²SCAN single point with band energies (12 atoms, 128 k-points, bands at 4 k-points): 9 s on 4 vCPUs (AMD EPYC).", "Our DFT code, r²SCAN DFPT Γ-point phonons, permittivity and Born charges with their ground state (12 atoms, 75 k-points, further k-points of its own for the field's response): 15 s on 16 vCPUs (AMD EPYC).", "pydefect, finite-size charge corrections, 23 runs: 2 to 4 s each on 4 vCPUs, summing to 55 s.", "Its runs, timed or not, include those on the perfect crystal, and the semilocal search for the defect's structures."]}}